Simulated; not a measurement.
{"formula": "MnNbS5", "space_group": "P2_1/m", "property": "electric field gradients and quadrupole couplings", "method": {"name": "r²SCAN+rVV10", "program": "dft", "known_error": "In our tests on 74 crystals, none a known magnet or with a U, 83 quadrupole couplings lay typically 10% from the measured ones, but small ones can be far off, and in four salts with nearly degenerate d orbitals Fe's Mössbauer splittings were mostly 1.6 to 3 times too large."}, "notes": ["The gradients are for atoms at rest. Vzz is the tensor's principal value of largest size. A coupling is the size of eQVzz/h, for the isotope's tabulated quadrupole moment Q (Stone, IAEA, INDC(NDS)-0833, 2021). A site's number counts its element's sites in the structure's order.", "The gradients are those of the magnetic state, whose order, uneven filling of the orbitals or slight distortion can give a site a gradient or an asymmetry that the structure's symmetry forbids. Where it makes a site's atoms differ, the largest is given. An NQR line leaves out the hyperfine field of that order, which would split it.", "The remaining notes are on the crystal's structure and ground state.", "Without a U, r²SCAN+rVV10 can turn an insulating sulfide or selenide with moments into a metal, as r²SCAN did GaV₄S₈ in our tests, though most such metals had no gap in HSE06 either.", "r²SCAN+rVV10 can give a metal moments that are too large, or that the real one lacks, and can choose the wrong order."], "caution": "Some of these results are doubtful; see the notes after them.", "structure": {"cell": {"a": 8.806, "b": 3.365, "c": 9.985, "beta": 114.89}, "sites": [["Mn", "2e", 0.0673, 0.25, 0.3923], ["Nb", "2e", 0.7765, 0.25, 0.8642], ["S", "2e", 0.0118, 0.25, 0.131], ["S", "2e", 0.1325, 0.25, 0.6487], ["S", "2e", 0.3408, 0.25, 1.0154], ["S", "2e", 0.4598, 0.25, 0.2414], ["S", "2e", 0.7369, 0.25, 0.5918]], "relaxed_in": "r²SCAN+rVV10", "starting_structure": "a guess, made by putting other elements into a structure that a learned potential had relaxed, and scaling its cell"}, "values": {"sites": {"Mn": {"Vzz_1e21_V_per_m2": 0.68, "asymmetry": 0.69, "isotope": "55Mn", "quadrupole_coupling_size_MHz": 5.4, "highest_NQR_line_MHz": 1.5}, "Nb": {"Vzz_1e21_V_per_m2": -2.41, "asymmetry": 0.3, "Vzz_axis": "along a", "isotope": "93Nb", "quadrupole_coupling_size_MHz": 18.6, "highest_NQR_line_MHz": 3.08}, "S1": {"Vzz_1e21_V_per_m2": 2.31, "asymmetry": 0.37, "isotope": "33S", "quadrupole_coupling_size_MHz": 3.88, "highest_NQR_line_MHz": 1.99}, "S2": {"Vzz_1e21_V_per_m2": -1.44, "asymmetry": 0.76, "isotope": "33S", "quadrupole_coupling_size_MHz": 2.41, "highest_NQR_line_MHz": 1.32}, "S3": {"Vzz_1e21_V_per_m2": 17.6, "asymmetry": 0.13, "isotope": "33S", "quadrupole_coupling_size_MHz": 29.5, "highest_NQR_line_MHz": 14.8}, "S4": {"Vzz_1e21_V_per_m2": 18.8, "asymmetry": 0.08, "isotope": "33S", "quadrupole_coupling_size_MHz": 31.5, "highest_NQR_line_MHz": 15.8}, "S5": {"Vzz_1e21_V_per_m2": -3.85, "asymmetry": 0.54, "isotope": "33S", "quadrupole_coupling_size_MHz": 6.46, "highest_NQR_line_MHz": 3.38}}}, "ground_state": {"method": "r²SCAN+rVV10", "program": "dft", "energy_above_hull_meV_per_atom": 5, "magnetic_order": "antiferromagnetic"}, "notes_on_the_results": {"notes": ["At Nb, a coarser mesh of k-points changes the gradient by 6%.", "By Löwdin's projections, Nb's d orbitals hold 3.98 electrons, and dxy + dx²−y² − (dxz + dyz)/2 − dz² is −0.04, with z along the axis of Vzz. These counts move charge from anions to cations, so they compare only between sites with like neighbours, and to about 0.03 electron. A positive imbalance makes Vzz more positive, but uneven p orbitals, which aren't counted, often outweigh it.", "At Mn, S1, S2, S3, S4 and S5, a coarser mesh of k-points may change the gradient by up to a quarter, or by 0.04 × 10²¹ V/m² where it is small.", "The remaining notes are on the crystal's structure and ground state.", "A non-collinear magnetic order, of which none was calculated, is likely to be lower.", "In its magnetic order, a distortion strains the crystal by up to 0.3% and shifts atoms by up to 0.03 Å, which is averaged out in the structure that is given."]}, "run_times": {"this_property": ["r²SCAN+rVV10 single point with electric field gradients, 2 runs (28 atoms, spin-polarised): 75 s (96 k-points) and 1.9 min (200 k-points) on 16 vCPUs (AMD EPYC).", "r²SCAN+rVV10 single point (28 atoms, 160 k-points, spin-polarised): 2.0 min on 16 vCPUs (AMD EPYC).", "Together these used 82 vCPU-minutes."]}}